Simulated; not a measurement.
{"formula": "MgPd8P2", "space_group": "C2/m", "property": "Bader charges", "method": {"name": "r²SCAN, with Bader's analysis of the density", "program": "our DFT code", "known_error": "In our tests on over 100 crystals, our DFT code's and VASP's mean charges of an element differed by 0.01 e in the median, and by about 0.3 e at most, in perchlorates, where our DFT code's match a calculation with all the electrons."}, "notes": ["Sites are numbered by element in the order of the structure's list, and are given only where an element's atoms differ by 0.05 e or more.", "A Bader charge is not an oxidation state: in a salt it's usually smaller, and in an alloy it also counts how the atoms share the space.", "Our own script averages the atoms' charges, and gives any maximum of the density on a bond between two like atoms of a non-metal or metalloid to those atoms.", "Electrons between the atoms, as in an electride, count as an atom's unless the density has a maximum there."], "structure": {"cell": {"a": 7.349, "b": 10.692, "c": 4.351, "beta": 104.65}, "sites": [["Mg", "2a", 0, 0, 0], ["Pd", "4g", 0, 0.2484, 0], ["Pd", "4i", 0.3813, 0, 0.189], ["Pd", "8j", 0.194, 0.1303, 0.587], ["P", "4h", 0, 0.3228, 0.5]], "relaxed_in": "r²SCAN", "starting_structure": "a calculated one from the Alexandria database"}, "values": {"mean_charges_e": {"Mg": 1.6, "Pd": -0.22, "P": 0.1}, "charges_of_unlike_sites_e": {"Pd1": -0.21, "Pd2": -0.19, "Pd3": -0.25}, "mean_basin_volumes_Å3": {"Mg": 5.6, "Pd": 17.0, "P": 11.8}}, "ground_state": {"method": "r²SCAN", "program": "our DFT code", "energy_above_hull_meV_per_atom": 39, "magnetic_order": "none"}, "run_times": {"this_property": ["Our DFT code, r²SCAN single point with Bader charges (11 atoms, 588 k-points): 23 s on 16 vCPUs (AMD EPYC)."]}}